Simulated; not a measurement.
{"formula": "Ca2SnO4", "space_group": "Cmce", "property": "Mössbauer parameters", "of": {"nucleus": "119Sn"}, "method": {"name": "r²SCAN", "program": "dft", "known_error": "In our tests its isomer shifts missed 27 measured ones by 0.12 mm/s on average, and its splittings were typically a quarter off, and too large for tin(II)."}, "notes": ["The parameters are for atoms at rest. Velocities are for the γ ray of 23.87 keV. The splitting has the sign of eQVzz, for the excited level's tabulated quadrupole moment Q of −132 mb (Stone, IAEA, INDC(NDS)-0833, 2021).", "The isomer shift is against CaSnO₃ or SnO₂, from the density at the nucleus by a straight line that is fitted to the measured shifts of 27 sites. How well it ranks similar crystals hasn't been tested.", "Spin–orbit coupling is left out, which can move the gradients at and beside Sn. In our tests it moved some heavy elements' by next to nothing, and Bi's in Bi₂Se₃ by over half.", "The remaining notes are on the crystal's structure and ground state.", "The gap in r²SCAN is typically 20 to 30% too narrow, by our tests."], "values": {"sites": {"Sn": {"isomer_shift_mm_per_s": 0.09, "quadrupole_splitting_mm_per_s": 0.66, "Vzz_1e21_V_per_m2": -7.71, "asymmetry": 0.48, "Vzz_axis": "towards a neighbouring O"}}}, "structure": {"cell": {"a": 5.608, "b": 11.781, "c": 5.741}, "sites": [["Ca", "8f", 0, 0.1518, 0.4886], ["Sn", "4a", 0, 0, 0], ["O", "8e", 0.25, 0.4616, 0.25], ["O", "8f", 0, 0.1674, 0.0916]], "relaxed_in": "r²SCAN", "starting_structure": "a guess, made by putting other elements into another crystal's structure, and relaxing or resizing it with learned potentials"}, "ground_state": {"method": "r²SCAN", "program": "dft", "energy_above_hull_meV_per_atom": 79, "magnetic_order": "none"}, "notes_on_the_results": {"notes": ["By Löwdin's projections, Sn's valence shell holds 0.78 s and 1.55 p electrons, of which the p orbital along the axis of Vzz holds 0.53 electrons, and the two across it 0.51 each on average. These counts move charge from anions to cations, so they compare only between sites with like neighbours, and to about 0.03 electron. In our tests an imbalance of under 0.2 electron followed the gradient poorly. In a few test crystals an s electron was worth about +3.6 mm/s of shift, and a p electron −0.4.", "The remaining notes are on the crystal's structure and ground state.", "The crystal lies 79 meV per atom above another structure of this formula, a measured one (COD 1529022) in space group Pbam."]}, "run_times": {"this_property": ["r²SCAN single point with electric field gradients (14 atoms, 200 k-points): 13 s on 4 vCPUs (AMD EPYC).", "r²SCAN single point (14 atoms, 200 k-points): 17 s on 4 vCPUs (AMD EPYC).", "Together these used 2.0 vCPU-minutes."]}}